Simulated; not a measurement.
{"series": "A molecule breaks one of a surface atom's bonds (the etchant: Cl₂; the proton's relay: none; the surface: α-quartz SiO₂(0001) with 9.7 geminal silanols per nm²; the site: 1; the atom's end groups at first: F₂; the kind of bond: one to the solid; the earlier steps' gas: HF)", "what_changes": "the number of earlier steps on that atom", "about": "These values are gathered from the members' own records, and the series may have further members that aren't given here. A pair of members is compared in the methods that have both. The methods disagree on it if two put it in opposite orders, each by more than any stated margin, and it's otherwise too close to tell if one is within that margin. Signs are counted likewise. A percentage is null where the mean size is within the margin. Agreement between methods doesn't show that they're right.", "quantities": [{"quantity": "the barrier from the lowest earlier minimum on the surface to the saddle, in eV", "methods_and_checks": ["Plane-wave PAW DFT on slabs in VASP 6.6.1, with no zero-point terms. A learned potential proposed the structures, r²SCAN+rVV10 converged them, and any other method is a single point on those. Where 17 saddles from the same search were set against experiments, mostly for small molecules on silicon and metals, r²SCAN+rVV10's energy from the gas was off by 0.38 eV on average (70% of their mean size), and too low in 16. Against seven measured activation energies of eliminations from silanes, halodisilanes and germanes in the gas, r²SCAN+rVV10 with zero-point terms was off by 0.18 eV on average (8%), and missed our mark on the changes between like reactions (0.28 eV off, or about 100% of their mean size). On those molecules ωB97M-V (7%) and CCSD(T) (5%) met our marks. The highest step of one atom's removal didn't predict the measured activation energies of eight whole etches of Si and SiO₂, and missed our mark. Three of those, all by halogens or their atoms, had a stage for which no path to a stable product was found, and the other five were off by 0.8 eV on average (about 80%). These checks, and any counts of repeated searches, are from calculations in our DFT code, another code. The quickest 26 of 28 steps that were searched afresh in both codes had the same sort of outcome, though in one a search found only a part of the path. Their r²SCAN+rVV10 barriers and other energies differed by a mean 0.018 eV (under 2%), and by at most 0.05 eV but for two reaction energies (0.13 and 0.28 eV), whose searches probably found different products. The other 2 weren't compared. RPBE has no dispersion term, so can put a state that dispersion binds, as it does a large adsorbed molecule, far too high. The methods' agreement is therefore also counted without it. A value “on a cluster” is a hybrid's on the slab, corrected to the named method on a cluster that is cut from it, and so isn't independent of that hybrid's."], "members": [{"member": "0, (*O)₂SiF₂, bond to *O (a back bond)", "note": "Its own record lists a doubt. In its product one of the etchant's halogens bridges two atoms.", "r²SCAN+rVV10": 2.76, "CCSD(T) on a cluster": 3.41, "HSE06-D3(BJ)": 3.03, "rev-vdW-DF2": 2.57, "RPBE": 2.96, "ωB97M-V on a cluster": 3.37}, {"member": "1, (*O)SiF₃, bond to *O (a back bond)", "note": "Its own record lists a doubt.", "r²SCAN+rVV10": 2.92, "CCSD(T) on a cluster": 3.58, "HSE06-D3(BJ)": 3.29, "rev-vdW-DF2": 2.75, "RPBE": 3.28, "ωB97M-V on a cluster": 3.65}], "agreement": {"margin": 0.03, "all methods but CCSD(T) on a cluster and RPBE and ωB97M-V on a cluster": {"on_each_member's_sign": {"agree": 2, "disagree": 0}, "on_each_pair's_order": {"agree": 1, "disagree": 0}}, "all methods": {"on_each_member's_sign": {"agree": 2, "disagree": 0}, "on_each_pair's_order": {"agree": 1, "disagree": 0}}, "HSE06-D3(BJ) against r²SCAN+rVV10": {"on_each_member's_sign": {"agree": 2, "disagree": 0}, "on_each_pair's_order": {"agree": 1, "disagree": 0}, "mean_difference": 0.32, "mean_absolute_difference_as_percent_of_the_mean_size": 11.3, "mean_absolute_difference_in_changes_between_members_as_percent_of_their_mean_size": 62.5}, "rev-vdW-DF2 against r²SCAN+rVV10": {"on_each_member's_sign": {"agree": 2, "disagree": 0}, "on_each_pair's_order": {"agree": 1, "disagree": 0}, "mean_difference": -0.18, "mean_absolute_difference_as_percent_of_the_mean_size": 6.3, "mean_absolute_difference_in_changes_between_members_as_percent_of_their_mean_size": 12.5}, "CCSD(T) on a cluster against r²SCAN+rVV10": {"on_each_member's_sign": {"agree": 2, "disagree": 0}, "on_each_pair's_order": {"agree": 1, "disagree": 0}, "mean_difference": 0.655, "mean_absolute_difference_as_percent_of_the_mean_size": 23.1, "mean_absolute_difference_in_changes_between_members_as_percent_of_their_mean_size": 6.2}, "RPBE against r²SCAN+rVV10": {"on_each_member's_sign": {"agree": 2, "disagree": 0}, "on_each_pair's_order": {"agree": 1, "disagree": 0}, "mean_difference": 0.28, "mean_absolute_difference_as_percent_of_the_mean_size": 9.9, "mean_absolute_difference_in_changes_between_members_as_percent_of_their_mean_size": 100.0}, "ωB97M-V on a cluster against r²SCAN+rVV10": {"on_each_member's_sign": {"agree": 2, "disagree": 0}, "on_each_pair's_order": {"agree": 1, "disagree": 0}, "mean_difference": 0.67, "mean_absolute_difference_as_percent_of_the_mean_size": 23.6, "mean_absolute_difference_in_changes_between_members_as_percent_of_their_mean_size": 75.0}}}, {"quantity": "the largest rise on the whole way from the reactants to the products, any desorption included, in eV", "methods_and_checks": ["Plane-wave PAW DFT on slabs in VASP 6.6.1, with no zero-point terms. A learned potential proposed the structures, r²SCAN+rVV10 converged them, and any other method is a single point on those. Where 17 saddles from the same search were set against experiments, mostly for small molecules on silicon and metals, r²SCAN+rVV10's energy from the gas was off by 0.38 eV on average (70% of their mean size), and too low in 16. Against seven measured activation energies of eliminations from silanes, halodisilanes and germanes in the gas, r²SCAN+rVV10 with zero-point terms was off by 0.18 eV on average (8%), and missed our mark on the changes between like reactions (0.28 eV off, or about 100% of their mean size). On those molecules ωB97M-V (7%) and CCSD(T) (5%) met our marks. The highest step of one atom's removal didn't predict the measured activation energies of eight whole etches of Si and SiO₂, and missed our mark. Three of those, all by halogens or their atoms, had a stage for which no path to a stable product was found, and the other five were off by 0.8 eV on average (about 80%). These checks, and any counts of repeated searches, are from calculations in our DFT code, another code. The quickest 26 of 28 steps that were searched afresh in both codes had the same sort of outcome, though in one a search found only a part of the path. Their r²SCAN+rVV10 barriers and other energies differed by a mean 0.018 eV (under 2%), and by at most 0.05 eV but for two reaction energies (0.13 and 0.28 eV), whose searches probably found different products. The other 2 weren't compared. RPBE has no dispersion term, so can put a state that dispersion binds, as it does a large adsorbed molecule, far too high. The methods' agreement is therefore also counted without it. A value “on a cluster” is a hybrid's on the slab, corrected to the named method on a cluster that is cut from it, and so isn't independent of that hybrid's."], "members": [{"member": "0, (*O)₂SiF₂, bond to *O (a back bond)", "note": "Its own record lists a doubt. In its product one of the etchant's halogens bridges two atoms.", "r²SCAN+rVV10": 2.76, "CCSD(T) on a cluster": 3.41, "HSE06-D3(BJ)": 3.03, "rev-vdW-DF2": 2.57, "RPBE": 3.01, "ωB97M-V on a cluster": 3.37}, {"member": "1, (*O)SiF₃, bond to *O (a back bond)", "note": "Its own record lists a doubt.", "r²SCAN+rVV10": 2.92, "CCSD(T) on a cluster": 3.58, "HSE06-D3(BJ)": 3.29, "rev-vdW-DF2": 2.75, "RPBE": 3.39, "ωB97M-V on a cluster": 3.65}], "agreement": {"margin": 0.03, "all methods but CCSD(T) on a cluster and RPBE and ωB97M-V on a cluster": {"on_each_member's_sign": {"agree": 2, "disagree": 0}, "on_each_pair's_order": {"agree": 1, "disagree": 0}}, "all methods": {"on_each_member's_sign": {"agree": 2, "disagree": 0}, "on_each_pair's_order": {"agree": 1, "disagree": 0}}, "HSE06-D3(BJ) against r²SCAN+rVV10": {"on_each_member's_sign": {"agree": 2, "disagree": 0}, "on_each_pair's_order": {"agree": 1, "disagree": 0}, "mean_difference": 0.32, "mean_absolute_difference_as_percent_of_the_mean_size": 11.3, "mean_absolute_difference_in_changes_between_members_as_percent_of_their_mean_size": 62.5}, "rev-vdW-DF2 against r²SCAN+rVV10": {"on_each_member's_sign": {"agree": 2, "disagree": 0}, "on_each_pair's_order": {"agree": 1, "disagree": 0}, "mean_difference": -0.18, "mean_absolute_difference_as_percent_of_the_mean_size": 6.3, "mean_absolute_difference_in_changes_between_members_as_percent_of_their_mean_size": 12.5}, "CCSD(T) on a cluster against r²SCAN+rVV10": {"on_each_member's_sign": {"agree": 2, "disagree": 0}, "on_each_pair's_order": {"agree": 1, "disagree": 0}, "mean_difference": 0.655, "mean_absolute_difference_as_percent_of_the_mean_size": 23.1, "mean_absolute_difference_in_changes_between_members_as_percent_of_their_mean_size": 6.2}, "RPBE against r²SCAN+rVV10": {"on_each_member's_sign": {"agree": 2, "disagree": 0}, "on_each_pair's_order": {"agree": 1, "disagree": 0}, "mean_difference": 0.36, "mean_absolute_difference_as_percent_of_the_mean_size": 12.7, "mean_absolute_difference_in_changes_between_members_as_percent_of_their_mean_size": 137.5}, "ωB97M-V on a cluster against r²SCAN+rVV10": {"on_each_member's_sign": {"agree": 2, "disagree": 0}, "on_each_pair's_order": {"agree": 1, "disagree": 0}, "mean_difference": 0.67, "mean_absolute_difference_as_percent_of_the_mean_size": 23.6, "mean_absolute_difference_in_changes_between_members_as_percent_of_their_mean_size": 75.0}}}, {"quantity": "the saddle's energy from the gas, in eV", "methods_and_checks": ["Plane-wave PAW DFT on slabs in VASP 6.6.1, with no zero-point terms. A learned potential proposed the structures, r²SCAN+rVV10 converged them, and any other method is a single point on those. Where 17 saddles from the same search were set against experiments, mostly for small molecules on silicon and metals, r²SCAN+rVV10's energy from the gas was off by 0.38 eV on average (70% of their mean size), and too low in 16. Against seven measured activation energies of eliminations from silanes, halodisilanes and germanes in the gas, r²SCAN+rVV10 with zero-point terms was off by 0.18 eV on average (8%), and missed our mark on the changes between like reactions (0.28 eV off, or about 100% of their mean size). On those molecules ωB97M-V (7%) and CCSD(T) (5%) met our marks. The highest step of one atom's removal didn't predict the measured activation energies of eight whole etches of Si and SiO₂, and missed our mark. Three of those, all by halogens or their atoms, had a stage for which no path to a stable product was found, and the other five were off by 0.8 eV on average (about 80%). These checks, and any counts of repeated searches, are from calculations in our DFT code, another code. The quickest 26 of 28 steps that were searched afresh in both codes had the same sort of outcome, though in one a search found only a part of the path. Their r²SCAN+rVV10 barriers and other energies differed by a mean 0.018 eV (under 2%), and by at most 0.05 eV but for two reaction energies (0.13 and 0.28 eV), whose searches probably found different products. The other 2 weren't compared. RPBE has no dispersion term, so can put a state that dispersion binds, as it does a large adsorbed molecule, far too high. The methods' agreement is therefore also counted without it. A value “on a cluster” is a hybrid's on the slab, corrected to the named method on a cluster that is cut from it, and so isn't independent of that hybrid's."], "members": [{"member": "0, (*O)₂SiF₂, bond to *O (a back bond)", "note": "Its own record lists a doubt. In its product one of the etchant's halogens bridges two atoms.", "r²SCAN+rVV10": 2.39, "CCSD(T) on a cluster": 3.09, "HSE06-D3(BJ)": 2.71, "rev-vdW-DF2": 2.25, "RPBE": 3.01, "ωB97M-V on a cluster": 3.05}, {"member": "1, (*O)SiF₃, bond to *O (a back bond)", "note": "Its own record lists a doubt.", "r²SCAN+rVV10": 2.71, "CCSD(T) on a cluster": 3.39, "HSE06-D3(BJ)": 3.08, "rev-vdW-DF2": 2.56, "RPBE": 3.39, "ωB97M-V on a cluster": 3.45}], "agreement": {"margin": 0.03, "all methods but CCSD(T) on a cluster and RPBE and ωB97M-V on a cluster": {"on_each_member's_sign": {"agree": 2, "disagree": 0}, "on_each_pair's_order": {"agree": 1, "disagree": 0}}, "all methods": {"on_each_member's_sign": {"agree": 2, "disagree": 0}, "on_each_pair's_order": {"agree": 1, "disagree": 0}}, "HSE06-D3(BJ) against r²SCAN+rVV10": {"on_each_member's_sign": {"agree": 2, "disagree": 0}, "on_each_pair's_order": {"agree": 1, "disagree": 0}, "mean_difference": 0.345, "mean_absolute_difference_as_percent_of_the_mean_size": 13.5, "mean_absolute_difference_in_changes_between_members_as_percent_of_their_mean_size": 15.6}, "rev-vdW-DF2 against r²SCAN+rVV10": {"on_each_member's_sign": {"agree": 2, "disagree": 0}, "on_each_pair's_order": {"agree": 1, "disagree": 0}, "mean_difference": -0.145, "mean_absolute_difference_as_percent_of_the_mean_size": 5.7, "mean_absolute_difference_in_changes_between_members_as_percent_of_their_mean_size": 3.1}, "CCSD(T) on a cluster against r²SCAN+rVV10": {"on_each_member's_sign": {"agree": 2, "disagree": 0}, "on_each_pair's_order": {"agree": 1, "disagree": 0}, "mean_difference": 0.69, "mean_absolute_difference_as_percent_of_the_mean_size": 27.1, "mean_absolute_difference_in_changes_between_members_as_percent_of_their_mean_size": 6.2}, "RPBE against r²SCAN+rVV10": {"on_each_member's_sign": {"agree": 2, "disagree": 0}, "on_each_pair's_order": {"agree": 1, "disagree": 0}, "mean_difference": 0.65, "mean_absolute_difference_as_percent_of_the_mean_size": 25.5, "mean_absolute_difference_in_changes_between_members_as_percent_of_their_mean_size": 18.8}, "ωB97M-V on a cluster against r²SCAN+rVV10": {"on_each_member's_sign": {"agree": 2, "disagree": 0}, "on_each_pair's_order": {"agree": 1, "disagree": 0}, "mean_difference": 0.7, "mean_absolute_difference_as_percent_of_the_mean_size": 27.5, "mean_absolute_difference_in_changes_between_members_as_percent_of_their_mean_size": 25.0}}}, {"quantity": "the adsorption energy, in eV", "methods_and_checks": ["Plane-wave PAW DFT on slabs in VASP 6.6.1, with no zero-point terms. A learned potential proposed the structures, r²SCAN+rVV10 converged them, and any other method is a single point on those. Where 17 saddles from the same search were set against experiments, mostly for small molecules on silicon and metals, r²SCAN+rVV10's energy from the gas was off by 0.38 eV on average (70% of their mean size), and too low in 16. Against seven measured activation energies of eliminations from silanes, halodisilanes and germanes in the gas, r²SCAN+rVV10 with zero-point terms was off by 0.18 eV on average (8%), and missed our mark on the changes between like reactions (0.28 eV off, or about 100% of their mean size). On those molecules ωB97M-V (7%) and CCSD(T) (5%) met our marks. The highest step of one atom's removal didn't predict the measured activation energies of eight whole etches of Si and SiO₂, and missed our mark. Three of those, all by halogens or their atoms, had a stage for which no path to a stable product was found, and the other five were off by 0.8 eV on average (about 80%). These checks, and any counts of repeated searches, are from calculations in our DFT code, another code. The quickest 26 of 28 steps that were searched afresh in both codes had the same sort of outcome, though in one a search found only a part of the path. Their r²SCAN+rVV10 barriers and other energies differed by a mean 0.018 eV (under 2%), and by at most 0.05 eV but for two reaction energies (0.13 and 0.28 eV), whose searches probably found different products. The other 2 weren't compared. RPBE has no dispersion term, so can put a state that dispersion binds, as it does a large adsorbed molecule, far too high. The methods' agreement is therefore also counted without it. A value “on a cluster” is a hybrid's on the slab, corrected to the named method on a cluster that is cut from it, and so isn't independent of that hybrid's."], "members": [{"member": "0, (*O)₂SiF₂, bond to *O (a back bond)", "note": "Its own record lists a doubt. In its product one of the etchant's halogens bridges two atoms.", "r²SCAN+rVV10": -0.37, "CCSD(T) on a cluster": -0.32, "HSE06-D3(BJ)": -0.33, "rev-vdW-DF2": -0.32, "RPBE": 0.06, "ωB97M-V on a cluster": -0.32}, {"member": "1, (*O)SiF₃, bond to *O (a back bond)", "note": "Its own record lists a doubt.", "r²SCAN+rVV10": -0.22, "CCSD(T) on a cluster": -0.19, "HSE06-D3(BJ)": -0.21, "rev-vdW-DF2": -0.18, "RPBE": 0.1, "ωB97M-V on a cluster": -0.2}], "agreement": {"margin": 0.03, "all methods but CCSD(T) on a cluster and RPBE and ωB97M-V on a cluster": {"on_each_member's_sign": {"agree": 2, "disagree": 0}, "on_each_pair's_order": {"agree": 1, "disagree": 0}}, "all methods": {"on_each_member's_sign": {"agree": 0, "disagree": 2}, "on_each_pair's_order": {"agree": 1, "disagree": 0}}, "HSE06-D3(BJ) against r²SCAN+rVV10": {"on_each_member's_sign": {"agree": 2, "disagree": 0}, "on_each_pair's_order": {"agree": 1, "disagree": 0}, "mean_difference": 0.025, "mean_absolute_difference_as_percent_of_the_mean_size": 8.5, "mean_absolute_difference_in_changes_between_members_as_percent_of_their_mean_size": 20.0}, "rev-vdW-DF2 against r²SCAN+rVV10": {"on_each_member's_sign": {"agree": 2, "disagree": 0}, "on_each_pair's_order": {"agree": 1, "disagree": 0}, "mean_difference": 0.045, "mean_absolute_difference_as_percent_of_the_mean_size": 15.3, "mean_absolute_difference_in_changes_between_members_as_percent_of_their_mean_size": 6.7}, "CCSD(T) on a cluster against r²SCAN+rVV10": {"on_each_member's_sign": {"agree": 2, "disagree": 0}, "on_each_pair's_order": {"agree": 1, "disagree": 0}, "mean_difference": 0.04, "mean_absolute_difference_as_percent_of_the_mean_size": 13.6, "mean_absolute_difference_in_changes_between_members_as_percent_of_their_mean_size": 13.3}, "RPBE against r²SCAN+rVV10": {"on_each_member's_sign": {"agree": 0, "disagree": 2}, "on_each_pair's_order": {"agree": 1, "disagree": 0}, "mean_difference": 0.375, "mean_absolute_difference_as_percent_of_the_mean_size": 127.1, "mean_absolute_difference_in_changes_between_members_as_percent_of_their_mean_size": 73.3}, "ωB97M-V on a cluster against r²SCAN+rVV10": {"on_each_member's_sign": {"agree": 2, "disagree": 0}, "on_each_pair's_order": {"agree": 1, "disagree": 0}, "mean_difference": 0.035, "mean_absolute_difference_as_percent_of_the_mean_size": 11.9, "mean_absolute_difference_in_changes_between_members_as_percent_of_their_mean_size": 20.0}}}, {"quantity": "the reaction energy, in eV", "methods_and_checks": ["Plane-wave PAW DFT on slabs in VASP 6.6.1, with no zero-point terms. A learned potential proposed the structures, r²SCAN+rVV10 converged them, and any other method is a single point on those. Where 17 saddles from the same search were set against experiments, mostly for small molecules on silicon and metals, r²SCAN+rVV10's energy from the gas was off by 0.38 eV on average (70% of their mean size), and too low in 16. Against seven measured activation energies of eliminations from silanes, halodisilanes and germanes in the gas, r²SCAN+rVV10 with zero-point terms was off by 0.18 eV on average (8%), and missed our mark on the changes between like reactions (0.28 eV off, or about 100% of their mean size). On those molecules ωB97M-V (7%) and CCSD(T) (5%) met our marks. The highest step of one atom's removal didn't predict the measured activation energies of eight whole etches of Si and SiO₂, and missed our mark. Three of those, all by halogens or their atoms, had a stage for which no path to a stable product was found, and the other five were off by 0.8 eV on average (about 80%). These checks, and any counts of repeated searches, are from calculations in our DFT code, another code. The quickest 26 of 28 steps that were searched afresh in both codes had the same sort of outcome, though in one a search found only a part of the path. Their r²SCAN+rVV10 barriers and other energies differed by a mean 0.018 eV (under 2%), and by at most 0.05 eV but for two reaction energies (0.13 and 0.28 eV), whose searches probably found different products. The other 2 weren't compared. RPBE has no dispersion term, so can put a state that dispersion binds, as it does a large adsorbed molecule, far too high. The methods' agreement is therefore also counted without it. A value “on a cluster” is a hybrid's on the slab, corrected to the named method on a cluster that is cut from it, and so isn't independent of that hybrid's."], "members": [{"member": "0, (*O)₂SiF₂, bond to *O (a back bond)", "note": "Its own record lists a doubt. It's to the lowest product found. The path's own is +1.98 eV in r²SCAN+rVV10. ", "r²SCAN+rVV10": 1.76, "HSE06-D3(BJ)": 1.92, "rev-vdW-DF2": 1.86, "RPBE": 2.86}, {"member": "1, (*O)SiF₃, bond to *O (a back bond)", "note": "Its own record lists a doubt.", "r²SCAN+rVV10": 1.6, "CCSD(T) on a cluster": 1.66, "HSE06-D3(BJ)": 1.59, "rev-vdW-DF2": 1.45, "RPBE": 0.97, "ωB97M-V on a cluster": 1.6}], "agreement": {"margin": 0.03, "all methods but RPBE and CCSD(T) on a cluster and ωB97M-V on a cluster": {"on_each_member's_sign": {"agree": 2, "disagree": 0}, "on_each_pair's_order": {"agree": 1, "disagree": 0}}, "all methods": {"on_each_member's_sign": {"agree": 2, "disagree": 0}, "on_each_pair's_order": {"agree": 1, "disagree": 0}}, "HSE06-D3(BJ) against r²SCAN+rVV10": {"on_each_member's_sign": {"agree": 2, "disagree": 0}, "on_each_pair's_order": {"agree": 1, "disagree": 0}, "mean_difference": 0.075, "mean_absolute_difference_as_percent_of_the_mean_size": 5.1, "mean_absolute_difference_in_changes_between_members_as_percent_of_their_mean_size": 106.3}, "rev-vdW-DF2 against r²SCAN+rVV10": {"on_each_member's_sign": {"agree": 2, "disagree": 0}, "on_each_pair's_order": {"agree": 1, "disagree": 0}, "mean_difference": -0.025, "mean_absolute_difference_as_percent_of_the_mean_size": 7.4, "mean_absolute_difference_in_changes_between_members_as_percent_of_their_mean_size": 156.3}, "RPBE against r²SCAN+rVV10": {"on_each_member's_sign": {"agree": 2, "disagree": 0}, "on_each_pair's_order": {"agree": 1, "disagree": 0}, "mean_difference": 0.235, "mean_absolute_difference_as_percent_of_the_mean_size": 51.5, "mean_absolute_difference_in_changes_between_members_as_percent_of_their_mean_size": 1081.3}}}]}